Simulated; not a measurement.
{"formula": "Sr2B2O5", "space_group": "P2_1/c", "property": "spin–orbit splittings at the band edges", "method": {"name": "r²SCAN with spin–orbit coupling", "program": "dft", "known_error": "In our tests on 11 semiconductors with no atom heavier than tellurium, r²SCAN's split-off energies were typically 5% under the measured ones (in Carrier and Wei, arXiv:cond-mat/0403409), while its gaps are usually too narrow, and its spin splittings have had only one test against measurement (Sakano et al., arXiv:1205.3005)."}, "notes": ["The bands, and so the gap, were made self-consistent with spin–orbit coupling, with no atom moved.", "The crystal has an inversion, which with time reversal keeps every level twofold, so no band's spins are split.", "The remaining notes are on the crystal's structure and ground state.", "The gap in r²SCAN is typically 20 to 30% too narrow, by our tests."], "caution": "The crystal's structure or ground state is in some doubt; see the notes after the results.", "structure": {"cell": {"a": 7.766, "b": 5.337, "c": 11.877, "beta": 92.87}, "sites": [["Sr", "4e", 0.1188, 0.0458, 0.368], ["Sr", "4e", 0.3758, 0.5884, 0.1604], ["B", "4e", 0.1601, 0.045, 0.0837], ["B", "4e", 0.3401, 0.5694, 0.4047], ["O", "4e", 0.0988, 0.5963, 0.6682], ["O", "4e", 0.1461, 0.2029, 0.5718], ["O", "4e", 0.2521, 0.6044, 0.5056], ["O", "4e", 0.3569, 0.1543, 0.8535], ["O", "4e", 0.3933, 0.7134, 0.8577]], "relaxed_in": "r²SCAN", "starting_structure": "a measured one from the Crystallography Open Database"}, "values": {"r²SCAN_gap_without_the_coupling_eV": 4.96, "r²SCAN_gap_with_the_coupling_eV": 4.96, "valence_top_at": "Γ", "conduction_bottom_at": "Γ", "valence_spin_splitting_meV": 0, "valence_spin_splitting_coefficient_α_eV_Å": 0, "conduction_spin_splitting_meV": 0, "conduction_spin_splitting_coefficient_α_eV_Å": 0}, "ground_state": {"method": "r²SCAN", "program": "dft", "energy_above_hull_meV_per_atom": 3, "magnetic_order": "none"}, "notes_on_the_results": {"notes": ["Without the coupling, neither edge is a threefold level that lies clear of the other bands, so no split-off energy is given.", "The remaining notes are on the crystal's structure and ground state.", "Learned potentials relaxed some other structures of this formula and put them higher, and DFT didn't calculate them, so one may still be lower."]}, "run_times": {"this_property": ["r²SCAN+SOC single point with band energies (36 atoms, 24 k-points, with a search for the band edges over many further k-points): 21 min on 16 vCPUs (AMD EPYC)."]}}